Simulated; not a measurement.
{"formula": "CaV2O6", "space_group": "C2/c", "property": "orbital make-up of the electronic states", "method": {"name": "r²SCAN, with Löwdin's projections of the states", "program": "our DFT code", "known_error": "In our tests on 61 crystals, our DFT code and VASP agreed within 0.05 eV on a centre and 1 point on a share nine times in ten, but another choice of orbitals often changes a share by 10 to 60% of itself, and typically moves a centre by 0.1 eV, or by 0.3 for an early metal's d and 0.7 for a metal's p."}, "notes": ["Our DFT code projects the states on free atoms' orbitals, made orthogonal by Löwdin's method, and our own script averages over energy, so counts and shares are approximate.", "A shell's centre is the mean energy of the middle 80% of its filled states, over all its element's atoms, and its marks are the means around their 10% and 90% points. Its count includes its share of the bonds, so a formally empty shell has one too.", "What a shell has below the lowest energy that is counted, as in the 2s bands of N, O and F, is left out, so its count can be short.", "Energies are from the valence-band top, and states are counted down to −12 eV. A shell may have gaps between its marks, so its centre is a mean and needn't be a level. Weight in a distant band can pull a mark far out, and the centre too.", "The shares of the highest filled and the lowest empty state are means over any states that are degenerate with them. Those within 0.3 eV can differ, since a flatter band nearby can outweigh that state.", "The rest of the states lies in shells that aren't named, such as most elements' outer s, or in no orbital, as between the atoms. Most metals' empty p shells aren't projected on, so their neighbours' counts and shares take in part of that weight.", "The empty d shell of Ca is projected on for the shares, and not for the counts.", "The d shell of Ca is wide enough to take in part of the neighbours' states, so its weight in the filled states can be too high.", "The remaining notes are on the crystal's structure and ground state.", "In our tests on thirteen oxides of pentavalent V, the gap in r²SCAN was from 13% narrower than the measured one to 30% wider, and more often wider."], "structure": {"cell": {"a": 10.572, "b": 9.799, "c": 5.902, "beta": 109.81}, "sites": [["Ca", "4e", 0, 0.1074, 0.25], ["V", "8f", 0.2011, 0.4204, 0.2384], ["O", "8f", 0.1311, 0.0672, 0.6533], ["O", "8f", 0.1397, 0.4968, 0.4537], ["O", "8f", 0.1551, 0.2601, 0.2099]], "relaxed_in": "r²SCAN", "starting_structure": "a calculated one from the Alexandria database"}, "values": {"filled_shells": {"V 3d": {"electrons_per_atom": 2.9, "centre_eV": -2.82, "lower_mark_eV": -3.8, "upper_mark_eV": -1.6}, "O 2p": {"electrons_per_atom": 4.8, "centre_eV": -1.73, "lower_mark_eV": -3.4, "upper_mark_eV": -0.2}}, "shares_within_0.3_eV_of_the_valence_band_top_percent": {"O 2p": 97, "Ca 3d": 1, "V 3d": 1, "the rest": 1}, "shares_within_0.3_eV_of_the_conduction_band_bottom_percent": {"V 3d": 73, "O 2p": 22, "Ca 3d": 2, "the rest": 3}, "shares_of_the_highest_filled_state_percent": {"O 2p": 98, "the rest": 1}, "shares_of_the_lowest_empty_state_percent": {"V 3d": 74, "O 2p": 19, "Ca 3d": 4, "the rest": 3}}, "ground_state": {"method": "r²SCAN", "program": "our DFT code", "energy_above_hull_meV_per_atom": 7, "magnetic_order": "none"}, "notes_on_the_results": {"notes": ["The remaining notes are on the crystal's structure and ground state.", "The crystal lies 7 meV per atom above another structure of this formula, one from the Materials Project in space group C2/m."]}, "run_times": {"this_property": ["Our DFT code, r²SCAN single point with density of states, 2 runs (18 atoms, 80 k-points, 640-point k-mesh for the density of states): 29 to 31 s each on 16 vCPUs (AMD EPYC).", "Of these, the runs added for the analysis of the shells (methods run: r²SCAN) used 8.3 vCPU-minutes.", "Of these, the runs added for the analysis of the band edges (methods run: r²SCAN) used 7.7 vCPU-minutes.", "A calculation may also rest on runs that weren't added for it."]}}